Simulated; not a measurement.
{"formula": "Ni2RhSe4", "space_group": "P-1", "property": "orbital make-up of the electronic states", "method": {"name": "r²SCAN, with Löwdin's projections of the states", "program": "our DFT code", "known_error": "In our tests on 61 crystals, our DFT code and VASP agreed within 0.05 eV on a centre and 1 point on a share nine times in ten, but another choice of orbitals often changes a share by 10 to 60% of itself, and typically moves a centre by 0.1 eV, or by 0.3 for an early metal's d and 0.7 for a metal's p."}, "notes": ["Our DFT code projects the states on free atoms' orbitals, made orthogonal by Löwdin's method, and our own script averages over energy, so counts and shares are approximate.", "A shell's centre is the mean energy of the middle 80% of its filled states, over all its element's atoms, and its marks are the means around their 10% and 90% points. Its count includes its share of the bonds, so a formally empty shell has one too.", "Energies are from the Fermi level, and states are counted down to −12 eV, or −17 for Se 4p. A shell may have gaps between its marks, so its centre is a mean and needn't be a level. Weight in a distant band can pull a mark far out, and the centre too.", "Densities of states are of both spins, and are converged to about 5%, except beside narrow peaks and in dips. Those at the Fermi level are averaged over about 0.1 eV, so beside a steep edge they take in its tail.", "The rest of the states lies in shells that aren't named, such as most elements' outer s, or in no orbital, as between the atoms. Most metals' empty p shells aren't projected on, so their neighbours' counts and shares take in part of that weight.", "These states are calculated without spin–orbit coupling, which would split Se 4p."], "caution": "The crystal's structure or ground state is in some doubt; see the notes after the results.", "values": {"filled_shells": {"Ni 3d": {"electrons_per_atom": 8.7, "centre_eV": -2.18, "lower_mark_eV": -4.2, "upper_mark_eV": -0.8}, "Rh 4d": {"electrons_per_atom": 8.0, "centre_eV": -2.92, "lower_mark_eV": -5.5, "upper_mark_eV": -1.2}, "Se 4p": {"electrons_per_atom": 4.4, "centre_eV": -4.2, "lower_mark_eV": -6.4, "upper_mark_eV": -1.2}}, "states_at_the_fermi_level_per_eV_per_atom": 0.47, "mean_states_per_eV_per_atom_in_ranges_from_the_fermi_level": {"−1.5 to 0 eV": 0.73, "−0.3 to 0 eV": 0.51, "0 to 0.3 eV": 0.53, "0 to 1.5 eV": 0.53}, "shares_at_the_fermi_level_percent": {"Se 4p": 40, "Ni 3d": 39, "Rh 4d": 14, "the rest": 6}, "states_at_the_fermi_level_per_eV_per_atom_of_its_element": {"Ni 3d": 0.65, "Rh 4d": 0.46, "Se 4p": 0.33}}, "structure": {"cell": {"a": 3.862, "b": 6.027, "c": 6.008, "alpha": 64.72, "beta": 85.35, "gamma": 77.42}, "sites": [["Ni", "2i", 0.3609, 0.4458, 0.3173], ["Rh", "1a", 0, 0, 0], ["Se", "2i", 0.0918, 0.7505, 0.4564], ["Se", "2i", 0.4117, 0.2548, 0.0374]], "relaxed_in": "r²SCAN", "starting_structure": "a calculated one from the Alexandria database"}, "ground_state": {"method": "r²SCAN", "program": "our DFT code", "energy_above_hull_meV_per_atom": 28, "magnetic_order": "none"}, "notes_on_the_results": {"notes": ["Within 1.5 eV of the Fermi level the density of states, per eV and atom and averaged over about 0.1 eV, is highest (1.28) at the lower end of that range. Within 1.5 eV of the Fermi level it is lowest (0.46) at +0.75 eV.", "The remaining notes are on the crystal's structure and ground state.", "Another structure of this formula, one built by analogy with a form of Ni₂RhS₄, in space group Imma, lies 27 meV per atom below the crystal."]}, "run_times": {"this_property": ["Our DFT code, r²SCAN single point with density of states (7 atoms, 490 k-points, 2,448-point k-mesh for the density of states): 86 s on 16 vCPUs (Intel Xeon)."]}}